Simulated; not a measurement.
{"molecule": "GeMe3(NHtBu)", "what": "How (tert-butylamino)trimethylgermane ionises, takes up an electron and breaks into ions, in the gas", "formula": "C7H19GeN", "ligands": {"Me": "methyl", "NHtBu": "tert-butylamido"}, "about": "Each species is calculated as one molecule in vacuum, in its lowest form found. Molecules are chosen to fill series, and some have never been made.", "series": ["The ions of MMe3(NHtBu), in the gas", "The ions of Ge(NHtBu)X3, in the gas", "The ions of GeMe3X, in the gas", "Ions by the loss of Me from MMe3(NHtBu), in the gas", "Ions by the loss of X from Ge(NHtBu)X3, in the gas", "Ions by the loss of Me from GeMe3X, in the gas", "Ions by the loss of NHtBu from MMe3(NHtBu), in the gas", "Ions by the loss of NHtBu from Ge(NHtBu)X3, in the gas", "Ions by the loss of X from GeMe3X, in the gas"], "method": {"program": "PySCF 2.15.1, with density fitting. Our own code converges most of its orbitals, by direct minimisation, moves the atoms, and does some of its sums in a faster order.", "structures": "Relaxed in ωB97X-D3(BJ) and def2-TZVP (def2-SVP on C and H past 12 atoms), with core potentials beyond Kr, and with diffuse s and p functions for an anion. Differences of its forces gave the harmonic vibrations. Hirshfeld's charges and spins rest on spherical, spin-restricted Hartree–Fock atoms in their ground configurations, with fractional fillings.", "search": "A neutral's shapes, conformers and spins were searched with the learned potential OrbMol-v2, and then with DFT. Each ion was relaxed in its likely spins, first in def2-SVP, from the neutral's structure, from forms that the potential proposed and, with up to 8 atoms, from stretched and bent ones. It's the lowest form that any start reached, even if its bonds changed. Other isomers weren't searched for, and may lie lower.", "energies": "Differences of single points on those structures, with all electrons and scalar relativity (X2C), in x2c-TZVPPall with diffuse s, p and d functions (on H, x2c-TZVPall with a diffuse s). Each electronic state is the lowest found in ωB97X-D3(BJ), and the other methods start from it. Open shells are unrestricted, and so is a singlet where that was found to lower it. The main method is ωB97M-V, whose VV10 term is added after convergence, and B2GP-PLYP is a double hybrid. Each species has the spin that is lowest in ωB97M-V, unless all three other functionals put another lower. PBE0, and r²SCAN more so, tend to spread a hole or an extra electron too widely, which makes such ions too stable. An anion counts only if it holds its electron, in ωB97M-V and at its own structure, since the energy of one that doesn't depends on the basis.", "shared_terms": "Every method's value includes the same spin–orbit shift, from two-component X2C with Boettger's screening, in a split-valence basis, with 30% exact and 70% non-collinear Slater exchange, whose spin part is scaled where a transition metal's spin would otherwise change. In tests that scaling itself lowered a state by up to 0.14 eV (2% of an ionisation energy), and which states had it isn't recorded. The shift can also miss much of a degenerate level's lowering, which matters most in small radicals of heavy metals. Adiabatic values and thresholds are for 0 K, with the same unscaled zero-point energies. Vertical ones have none. An affinity is positive where the anion lies below the neutral.", "neutrals_whose_search_was_refined_in_PBE0-D3(BJ)_in_dft": ["GeMe3(NHtBu)", "CH3", "GeMe3", "NHtBu"]}, "checks_against_measurements": ["On 58 measured vertical ionisation energies of main-group molecules (all closed-shell, and mostly halides, hydrides and organics), ωB97M-V is off by a mean of 0.14 eV (1.3%), which passes the limit of 3% that was set beforehand, as do its trends. It had no case like this one, so this counts as unchecked.", "On 34 measured adiabatic ionisation energies of main-group molecules (mostly small hydrides, halides and alkyls, and none of Ga, In, Sn or Zn), ωB97M-V is off by a mean of 0.16 eV (1.6%), which passes the limit of 3% that was set beforehand, as do its trends. It had no case like this one, so this counts as unchecked.", "On 16 measured thresholds of dissociative ionisation (of halomethanes, three hydrides and three carbonyls), ωB97M-V is off by a mean of 0.25 eV (2.1%), which passes the limit of 3% that was set beforehand, as do its trends. It had no case like this one, so this counts as unchecked.", "Vertical affinities and the other thresholds have no check of their own."], "check_of_the_search": "120 of these molecules, of up to 25 atoms, were drawn at random and calculated again from other starts, with twice the search. Of 63 main-group ones, 59 kept their ionisation energies and adiabatic affinity within 0.05 eV (about 0.5% of an ionisation energy), and in 1 a value changed by over 0.2 eV or only one search found the ion. Of 57 with a transition metal, 54 kept their ionisation energies and adiabatic affinity within 0.05 eV (about 0.5% of an ionisation energy), and in none a value changed by over 0.2 eV or only one search found the ion.", "check_in_a_second_code": "Psi4 1.11 repeated ωB97M-V's single points for 56 small molecules drawn at random, from its own first guess and with no search for the electronic state. Of 99 adiabatic ionisation energies and affinities, 88 agree within 0.02 eV (about 0.2% of an ionisation energy, or 1% of an affinity), and 9 differ by over 0.1 eV. In 8 of those Psi4's total energies are the higher, as they would be if it stopped in a higher state. The median difference is 0.3 meV. ", "ionisation": {"vertical_ionisation_energy": {"eV": {"ωB97M-V": 8.08, "PBE0-D3(BJ)": 7.84, "r²SCAN-D4": 7.72, "B2GP-PLYP-D3(BJ)": 8.06}, "agreement": "They agree on its sign, and span 0.36 eV (4% of ωB97M-V's).", "of_which_eV": {"spin–orbit": 0.0}}, "adiabatic_ionisation_energy": {"eV": {"ωB97M-V": 7.53, "PBE0-D3(BJ)": 7.34, "r²SCAN-D4": 7.26, "B2GP-PLYP-D3(BJ)": 7.52}, "agreement": "They agree on its sign, and span 0.27 eV (4% of ωB97M-V's).", "of_which_eV": {"zero-point": -0.01, "spin–orbit": 0.0}}, "the_ion's_relaxation_from_the_neutral's_structure_in_ωB97M-V_eV": -0.54, "the_orbital_that_is_emptied_in_ωB97M-V": {"percent_on": {"N 2p": 73, "C 2p": 18}, "rms_radius_Å": 1.7, "without_that_electron_it_is_a": "doublet"}}, "attachment": {"notes": ["At the neutral's structure, GeMe3(NHtBu)⁻ isn't bound in these calculations, so no vertical affinity is given.", "No form of GeMe3(NHtBu)⁻ was found that holds its electron and lies less than 1 eV above GeMe3(NHtBu), in ωB97X-D3(BJ) and without zero-point energy."]}, "breaking": {"a_threshold_is": "The least energy that an electron has to bring, for two parts at rest in their lowest forms. An ion can appear later than that, since no barrier or rate of breaking is calculated, and attachment happens only at the molecule's resonances, which aren't calculated either. A negative threshold means that the step gives out energy. To break a bond into neutrals or an ion pair, an electron usually has to excite the molecule first, which can take several eV more than the energy given. Only the breaks that are listed were calculated, and another, such as one within a ligand or the loss of H2 or HX, may need less.", "breaks": [{"parts": [{"species": "GeMe2(NHtBu)", "name": "(tert-butylamido)dimethylgermanium", "spins": {"GeMe2(NHtBu)": "doublet", "GeMe2(NHtBu)⁺": "singlet", "GeMe2(NHtBu)⁻": "singlet"}, "in_ωB97M-V_eV": {"adiabatic ionisation energy": 5.66, "adiabatic electron affinity": 1.35}}, {"species": "CH3", "name": "methyl radical", "spins": {"CH3": "doublet", "CH3⁺": "singlet", "CH3⁻": "singlet"}, "in_ωB97M-V_eV": {"adiabatic ionisation energy": 9.74, "adiabatic electron affinity": 0.05}}], "thresholds": [{"bond dissociation energy at 0 K": "GeMe3(NHtBu) → GeMe2(NHtBu) + CH3", "eV": {"ωB97M-V": 3.31, "PBE0-D3(BJ)": 3.19, "r²SCAN-D4": 2.98, "B2GP-PLYP-D3(BJ)": 3.25}, "agreement": "They agree on its sign, and span 0.33 eV (10% of ωB97M-V's).", "of_which_eV": {"zero-point": -0.21, "spin–orbit": 0.0}}, {"dissociative ionisation": "e⁻ + GeMe3(NHtBu) → GeMe2(NHtBu)⁺ + CH3 + 2 e⁻", "eV": {"ωB97M-V": 8.97, "PBE0-D3(BJ)": 8.85, "r²SCAN-D4": 8.73, "B2GP-PLYP-D3(BJ)": 8.86}, "agreement": "They agree on its sign, and span 0.24 eV (3% of ωB97M-V's).", "of_which_eV": {"zero-point": -0.16, "spin–orbit": 0.0}, "dissociation_energy_of_GeMe3(NHtBu)⁺_into_these_in_ωB97M-V_eV": 1.44}, {"dissociative ionisation": "e⁻ + GeMe3(NHtBu) → GeMe2(NHtBu) + CH3⁺ + 2 e⁻", "eV": {"ωB97M-V": 13.05, "PBE0-D3(BJ)": 13.18, "r²SCAN-D4": 13.13, "B2GP-PLYP-D3(BJ)": 13.03}, "agreement": "They agree on its sign, and span 0.15 eV (1% of ωB97M-V's).", "of_which_eV": {"zero-point": -0.17, "spin–orbit": 0.0}, "dissociation_energy_of_GeMe3(NHtBu)⁺_into_these_in_ωB97M-V_eV": 5.52}, {"dissociative attachment": "e⁻ + GeMe3(NHtBu) → GeMe2(NHtBu)⁻ + CH3", "eV": {"ωB97M-V": 1.97, "PBE0-D3(BJ)": 1.99, "r²SCAN-D4": 1.76, "B2GP-PLYP-D3(BJ)": 1.98}, "agreement": "They agree on its sign, and span 0.23 eV (12% of ωB97M-V's).", "of_which_eV": {"zero-point": -0.29, "spin–orbit": 0.0}}, {"dissociative attachment": "e⁻ + GeMe3(NHtBu) → GeMe2(NHtBu) + CH3⁻", "eV": {"ωB97M-V": 3.26, "PBE0-D3(BJ)": 3.26, "r²SCAN-D4": 3.11, "B2GP-PLYP-D3(BJ)": 3.3}, "agreement": "They agree on its sign, and span 0.19 eV (6% of ωB97M-V's).", "of_which_eV": {"zero-point": -0.24, "spin–orbit": 0.0}}, {"ion pair": "e⁻ + GeMe3(NHtBu) → GeMe2(NHtBu)⁺ + CH3⁻ + e⁻", "eV": {"ωB97M-V": 8.92, "PBE0-D3(BJ)": 8.92, "r²SCAN-D4": 8.86, "B2GP-PLYP-D3(BJ)": 8.91}, "agreement": "They agree on its sign, and span 0.06 eV (1% of ωB97M-V's).", "of_which_eV": {"zero-point": -0.19, "spin–orbit": 0.0}}]}, {"parts": [{"species": "GeMe3", "name": "trimethylgermanium", "spins": {"GeMe3": "doublet", "GeMe3⁺": "singlet", "GeMe3⁻": "singlet"}, "in_ωB97M-V_eV": {"adiabatic ionisation energy": 6.23, "adiabatic electron affinity": 1.22}}, {"species": "NHtBu", "name": "tert-butylaminyl radical", "spins": {"NHtBu": "doublet", "NHtBu⁺": "singlet", "NHtBu⁻": "singlet"}, "in_ωB97M-V_eV": {"adiabatic ionisation energy, to NHtBu⁺ (rearranged)": 4.91, "adiabatic electron affinity": 0.74}, "notes": ["NHtBu⁺ has 1 stretched or broken C–C bond (2.46 Å) and 1 new C–N contact at a bonding distance (1.47 Å).", "In the search's def2-SVP, the lowest form with the neutral's bonds is a triplet 4.4 eV higher, which may not be a minimum."]}], "thresholds": [{"bond dissociation energy at 0 K": "GeMe3(NHtBu) → GeMe3 + NHtBu", "eV": {"ωB97M-V": 3.53, "PBE0-D3(BJ)": 3.37, "r²SCAN-D4": 3.24, "B2GP-PLYP-D3(BJ)": 3.56}, "agreement": "They agree on its sign, and span 0.32 eV (9% of ωB97M-V's).", "of_which_eV": {"zero-point": -0.16, "spin–orbit": 0.0}}, {"dissociative ionisation": "e⁻ + GeMe3(NHtBu) → GeMe3⁺ + NHtBu + 2 e⁻", "eV": {"ωB97M-V": 9.77, "PBE0-D3(BJ)": 9.63, "r²SCAN-D4": 9.6, "B2GP-PLYP-D3(BJ)": 9.82}, "agreement": "They agree on its sign, and span 0.22 eV (2% of ωB97M-V's).", "of_which_eV": {"zero-point": -0.16, "spin–orbit": 0.0}, "dissociation_energy_of_GeMe3(NHtBu)⁺_into_these_in_ωB97M-V_eV": 2.23}, {"dissociative ionisation": "e⁻ + GeMe3(NHtBu) → GeMe3 + NHtBu⁺ (rearranged) + 2 e⁻", "eV": {"ωB97M-V": 8.44, "PBE0-D3(BJ)": 8.31, "r²SCAN-D4": 8.28, "B2GP-PLYP-D3(BJ)": 8.48}, "agreement": "They agree on its sign, and span 0.20 eV (2% of ωB97M-V's).", "of_which_eV": {"zero-point": -0.04, "spin–orbit": 0.0}, "dissociation_energy_of_GeMe3(NHtBu)⁺_into_these_in_ωB97M-V_eV": 0.91}, {"dissociative attachment": "e⁻ + GeMe3(NHtBu) → GeMe3⁻ + NHtBu", "eV": {"ωB97M-V": 2.31, "PBE0-D3(BJ)": 2.27, "r²SCAN-D4": 2.11, "B2GP-PLYP-D3(BJ)": 2.4}, "agreement": "They agree on its sign, and span 0.29 eV (13% of ωB97M-V's).", "of_which_eV": {"zero-point": -0.23, "spin–orbit": 0.0}}, {"dissociative attachment": "e⁻ + GeMe3(NHtBu) → GeMe3 + NHtBu⁻", "eV": {"ωB97M-V": 2.79, "PBE0-D3(BJ)": 2.76, "r²SCAN-D4": 2.61, "B2GP-PLYP-D3(BJ)": 2.84}, "agreement": "They agree on its sign, and span 0.23 eV (8% of ωB97M-V's).", "of_which_eV": {"zero-point": -0.21, "spin–orbit": 0.0}}, {"ion pair": "e⁻ + GeMe3(NHtBu) → GeMe3⁻ + NHtBu⁺ (rearranged) + e⁻", "eV": {"ωB97M-V": 7.22, "PBE0-D3(BJ)": 7.21, "r²SCAN-D4": 7.15, "B2GP-PLYP-D3(BJ)": 7.32}, "agreement": "They agree on its sign, and span 0.17 eV (2% of ωB97M-V's).", "of_which_eV": {"zero-point": -0.12, "spin–orbit": 0.0}}]}], "notes": ["In ωB97M-V the lowest dissociative ionisation here is e⁻ + GeMe3(NHtBu) → GeMe3 + NHtBu⁺ (rearranged) + 2 e⁻, at 8.44 eV. It's the lowest in the other methods too.", "Of the thresholds given, the lowest whose ion keeps its own bonds is e⁻ + GeMe3(NHtBu) → GeMe2(NHtBu)⁺ + CH3 + 2 e⁻, at 8.97 eV.", "In ωB97M-V the lowest dissociative attachment here is e⁻ + GeMe3(NHtBu) → GeMe2(NHtBu)⁻ + CH3, at 1.97 eV. It's the lowest in the other methods too."]}, "structures": [{"species": "GeMe3(NHtBu)", "spin": "singlet", "in_ωB97X-D3(BJ)": {"parts": [{"part": "Ge", "count": 1, "Hirshfeld_charge_e": 0.43}, {"part": "Me", "count": 3, "distances_Å": {"Ge–C": 1.95}, "Hirshfeld_charge_e": -0.1}, {"part": "NHtBu", "count": 1, "distances_Å": {"Ge–N": 1.847}, "Hirshfeld_charge_e": -0.14}], "angles_degrees": {"C–Ge–C": [109, 110], "C–Ge–N": [104, 110, 115]}, "zero_point_energy_eV": 6.798, "atoms_Å": "Ge 0.000 0.000 0.000; C 1.863 -0.528 0.233; H 2.044 -1.489 -0.273; H 2.090 -0.647 1.303; H 2.553 0.217 -0.189; C -1.174 -1.453 0.560; H -2.231 -1.182 0.414; H -0.970 -2.361 -0.028; H -1.017 -1.687 1.623; C -0.320 0.394 -1.892; H -1.368 0.684 -2.060; H -0.109 -0.504 -2.494; H 0.329 1.205 -2.255; C -0.233 3.488 2.340; C -0.096 2.795 0.976; C 1.353 2.914 0.493; C -1.036 3.474 -0.036; N -0.423 1.376 1.157; H 0.447 3.026 3.072; H -1.263 3.388 2.722; H -0.002 4.563 2.269; H 1.649 3.972 0.416; H 1.481 2.462 -0.503; H 2.036 2.409 1.193; H -0.950 3.004 -1.027; H -0.808 4.548 -0.143; H -2.084 3.382 0.294; H -1.357 1.270 1.532"}}, {"species": "GeMe3(NHtBu)⁺", "spin": "doublet", "⟨S²⟩_in_ωB97M-V": 0.75, "starts_relaxed": {"by the learned potential": 28, "by DFT": 2}, "in_ωB97X-D3(BJ)": {"parts": [{"part": "Ge", "count": 1, "Hirshfeld_charge_e": 0.5, "Hirshfeld_spin": 0.03}, {"part": "Me", "count": 3, "distances_Å": {"Ge–C": 1.933}, "Hirshfeld_charge_e": 0.0, "Hirshfeld_spin": 0.03}, {"part": "NHtBu", "count": 1, "distances_Å": {"Ge–N": 1.986}, "Hirshfeld_charge_e": 0.51, "Hirshfeld_spin": 0.93}], "angles_degrees": {"C–Ge–C": [114, 116], "C–Ge–N": [100, 104, 106]}, "zero_point_energy_eV": 6.789, "atoms_Å": "Ge 0.000 0.000 0.000; C -1.169 -0.959 1.204; H -0.629 -1.854 1.550; H -1.439 -0.363 2.087; H -2.082 -1.291 0.690; C 1.522 0.874 0.803; H 1.908 1.677 0.158; H 1.288 1.281 1.795; H 2.317 0.120 0.914; C 0.389 -0.933 -1.644; H 1.018 -1.807 -1.418; H 0.943 -0.293 -2.347; H -0.530 -1.297 -2.127; C -1.838 3.764 -0.989; C -1.864 2.538 -0.061; C -1.260 2.850 1.307; C -3.322 2.013 0.085; N -1.150 1.456 -0.706; H -2.422 4.575 -0.531; H -2.286 3.537 -1.970; H -0.809 4.123 -1.139; H -1.852 3.637 1.795; H -0.227 3.215 1.208; H -1.270 1.970 1.967; H -3.920 2.818 0.537; H -3.364 1.132 0.740; H -3.762 1.763 -0.892; H -1.376 1.393 -1.702"}}], "run_times": ["ωB97X-D3(BJ) relaxations of a neutral species, with its vibrations, and its single points in four functionals and with spin–orbit coupling, and its ions at that structure, its Hartree–Fock orbitals and its dipole in small fields, in PySCF (28 atoms): 882 s on 16 vCPUs (Intel Xeon).", "search over the ions' shapes, conformers and spins, with the learned potential OrbMol-v2, 5 runs (4 to 28 atoms): 24 to 120 s each on 4 vCPUs (AMD EPYC, Intel Xeon).", "ωB97X-D3(BJ) relaxations of a cation, with its vibrations, and its single points in four functionals and with spin–orbit coupling, in PySCF (28 atoms): 1,232 s on 16 vCPUs (Intel Xeon).", "ωB97X-D3(BJ) relaxations of an anion, in PySCF (28 atoms): 592 s on 16 vCPUs (AMD EPYC).", "search over shapes, conformers and spins, with the learned potential OrbMol-v2 (24 atoms): 52 s on 4 vCPUs (Intel Xeon).", "ωB97X-D3(BJ) relaxations of a neutral species, with its vibrations, and its single points in four functionals and with spin–orbit coupling, and its ions at that structure, its Hartree–Fock orbitals and its dipole in small fields, in PySCF (24 atoms): 1,582 s on 8 vCPUs (AMD EPYC).", "ωB97X-D3(BJ) relaxations of a cation, with its vibrations, and its single points in four functionals and with spin–orbit coupling, in PySCF (24 atoms): 935 s on 8 vCPUs (AMD EPYC).", "ωB97X-D3(BJ) relaxations of an anion, with its vibrations, and its single points in four functionals and with spin–orbit coupling, in PySCF (24 atoms): 1,151 s on 8 vCPUs (AMD EPYC).", "ωB97X-D3(BJ) relaxations of a neutral species, with its vibrations, and its single points in four functionals and with spin–orbit coupling, and its ions at that structure, its Hartree–Fock orbitals and its dipole in small fields, in PySCF, 3 runs (4 to 15 atoms): 35 to 925 s each on 4 vCPUs (AMD EPYC).", "ωB97X-D3(BJ) relaxations of a cation, with its vibrations, and its single points in four functionals and with spin–orbit coupling, in PySCF, 3 runs (4 to 15 atoms): 17 to 662 s each on 4 vCPUs (AMD EPYC).", "ωB97X-D3(BJ) relaxations of an anion, with its vibrations, and its single points in four functionals and with spin–orbit coupling, in PySCF, 3 runs (4 to 15 atoms): 29 to 408 s each on 4 vCPUs (AMD EPYC)."]}